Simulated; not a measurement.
{"formula": "Bi2O2Se", "space_group": "I4/mmm", "property": "relaxed structure and ground state", "method": {"name": "HSEsol", "program": "dft", "in_general": "The crystal is relaxed with density functional theory in a plane-wave PAW code, using HSEsol, a hybrid of PBEsol with a quarter of exact exchange at short range, with spin. DFT starts from a learned potential's guess (PET-MAD or PET-OMat) where that lies near the starting structure, and from the starting structure too where the guess goes far. A few collinear magnetic orders are tried wherever a moment survives, and the relaxation keeps the starting symmetry unless such an order lowers it. All this is at 0 K, for perfectly ordered crystals, without zero-point energy, spin–orbit coupling, a Hubbard U or long-range dispersion forces. Here r²SCAN relaxes each crystal first and searches its magnetic orders. HSEsol then relaxes it again on a coarser k-mesh, and its energy is corrected to the usual mesh by the change that r²SCAN shows between the two. In HSE06, where we tested it, that leaves an error of about 2 meV per atom in an insulator, and up to 20 in a metal. Where both functionals give a crystal no moments and a gap of over 0.15 eV, and r²SCAN shows that the coarser mesh displaces its structure, that is corrected in the same way.", "caveats": ["Spin–orbit coupling, which is left out, may narrow or close this gap. In our tests on 266 insulators with bismuth, pooled over methods from PBE and r²SCAN to hybrids and G₀W₀, it took 0.45 eV off the gap in the median, and up to 1.7.", "HSEsol keeps HSE06's screening length, which HSE06's authors chose partly by its agreement with 13 solids' measured band gaps, and this crystal may have been among them."]}, "structure": {"cell": {"a": 3.844, "c": 12.084}, "sites": [["Bi", "4e", 0, 0, 0.3532], ["O", "4d", 0, 0.5, 0.25], ["Se", "2a", 0, 0, 0]], "relaxed_in": "HSEsol", "starting_structure": "a calculated one from the Materials Project", "before_relaxation": {"space_group": "I4/mmm", "cell": {"a": 3.891, "c": 12.249}, "sites": [["Bi", "4e", 0, 0, 0.3527], ["O", "4d", 0, 0.5, 0.25], ["Se", "2a", 0, 0, 0]]}}, "values": {"volume_Å3_per_atom": 17.85, "density_g_per_cm3": 9.84, "formation_energy_eV_per_atom": -0.972, "band_gap_eV": 1.15, "least_direct_gap_eV": 2.26, "magnetic_order": "none"}, "notes_on_the_results": {"notes": ["Relaxed Bi₂O₂Se: space group I4/mmm, 5 atoms in the primitive cell, 17.85 Å³ per atom, 9.84 g/cm³", "Neighbours: Bi has 4 O at 2.29 Å and 4 Se at 3.25 Å. O has 4 Bi at 2.29 Å. Se has 8 Bi at 3.25 Å. The shortest Bi–Bi distance is 3.55 Å.", "Formation energy: −0.972 eV per atom, from rhombohedral Bi (space group R-3m), O₂ molecules and trigonal Se (space group P3_121).", "Magnetism: no moments.", "r²SCAN had relaxed the crystal to 18.62 Å³ per atom.", "Band gap (HSEsol): 1.15 eV, indirect, from a point near k = (0.51, 0, 0.12) to Γ. The least direct gap is 2.26 eV, at Γ. Spin–orbit coupling, which is left out, may narrow or close this gap. In our tests on 266 insulators with bismuth, pooled over methods from PBE and r²SCAN to hybrids and G₀W₀, it took 0.45 eV off the gap in the median, and up to 1.7. On this structure r²SCAN's gap is 0.97 eV, and its least direct gap is 1.98 eV. Here k is in the reciprocal axes of the conventional cell."]}, "run_times": {"this_calculation": ["r²SCAN single point, 3 runs (5 atoms): from 2 s (147 k-points) to 5 s (100 k-points, spin-polarised) on 4 vCPUs (AMD EPYC), summing to 11 s.", "r²SCAN relaxation, 2 runs (5 atoms): 10 s (243 k-points, 5 steps) and 12 s (400 k-points, 2 steps) on 4 vCPUs.", "HSEsol relaxation (5 atoms, 147 k-points, 6 steps): 2.2 min on 16 vCPUs (Intel Xeon).", "r²SCAN single point with band energies, 3 runs (5 atoms, 243 k-points): from 2 s (bands at 29 k-points) to 4 s (bands at 128 k-points) on 4 vCPUs (AMD EPYC), summing to 8 s.", "HSEsol single point with band energies (5 atoms, 147 k-points, bands at 5 k-points): 4.2 min on 16 vCPUs (AMD EPYC).", "Together these used 1.8 vCPU-hours."]}}